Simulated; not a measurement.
{"formula": "CsUTe2", "space_group": "P6_3/mmc", "property": "magnetic ground state among collinear orders", "method": {"name": "r²SCAN+rVV10", "program": "dft", "known_error": "On compounds of Ce, Yb and the actinides in our tests, it told rightly whether a magnet has a net moment or is an antiferromagnet in 29 of 41, and gave moments to 30 of 43 that have no magnetic order. Its competing phases and elements may have used any of our builds. Put on one zero, their energies agreed within 0.13 meV per atom in nine of ten, but about one magnetic run in fifty ended in another state."}, "notes": ["The moments are spins alone, and a site's is that within a sphere whose radius is about 0.4 of its atom's shortest bond.", "A partly filled 5f shell has several states in r²SCAN, and a calculation can end in one that is up to 0.1 eV per atom above the lowest, with another gap and another ranking of the magnetic orders.", "The moments on uranium are the spins alone, without the orbital moment, which opposes the spin and is usually as large or larger. The real moments on uranium, and their order, may be quite different, or they may vanish.", "Spin–orbit coupling, which is left out, splits the 5f bands of uranium, and may change the band gap markedly."], "caution": "Some of these results are doubtful; see the notes after them.", "values": {"magnetic_order": "antiferromagnetic", "net_moment_μB_per_formula_unit": 0.0, "site_moments_μB": {"U": [2.84, -2.84], "Te": [0.04, -0.04]}}, "structure": {"cell": {"a": 4.635, "c": 17.758}, "sites": [["Cs", "2c", "1/3", "2/3", 0.25], ["U", "2a", 0, 0, 0], ["Te", "4f", "1/3", "2/3", 0.5986]], "relaxed_in": "r²SCAN+rVV10", "starting_structure": "a calculated one from the Alexandria database"}, "ground_state": {"method": "r²SCAN+rVV10", "program": "dft", "energy_above_hull_meV_per_atom": 0}, "notes_on_the_results": {"notes": ["By their coarse meshes of k-points, the list's energies can be several meV off.", "Spins are parallel out to 8.03 Å, and opposed in half of the U–U pairs at 8.88 Å and in none at 9.27 Å. The spins form (001) layers 8.9 Å apart, two up and two down.", "This is the lowest state found from seven collinear starts. The list's distances and energies, per U, are from rougher runs with fewer k-points, on the structure relaxed from parallel spins. With the full k-points, and relaxed only where that promised a gain, this state lies 8.2 meV per U below parallel spins. Relaxing this order promised next to no gain, so its structure is the one to which the parallel start relaxed. The list leaves out further states, from +14.8 up.", "Its bands and formation energy have no values with spin–orbit coupling, since the further runs for that didn't find the crystal's gap again, even without the coupling.", "The sizes of their spin moments in μB with the coupling, and in brackets without it, are: U 2.67 (2.82).", "In r²SCAN+rVV10, a gap as narrow as this crystal's is often half the real one, or less."]}}